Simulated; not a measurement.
{"formula": "NaW6CCl18", "space_group": "P1", "property": "relaxed structure and formation energy", "method": {"name": "r²SCAN+U+rVV10 (U = 3 eV on W)", "program": "dft", "known_error": "On oxides and halides with a U in our tests, it missed measured formation enthalpies by 0.03 eV per atom and volumes by 2% on average. Its competing phases and elements may have used any of our builds. Put on one zero, their energies agreed within 0.13 meV per atom in nine of ten, but about one magnetic run in fifty ended in another state."}, "notes": ["A learned potential took the relaxation's first steps, and DFT finished it. No distortion of lower symmetry was looked for, except any that an order of spins or orbitals brings, so the crystal may be unstable against one.", "The values with spin–orbit coupling rest on a further run, with no atom moved and the spins started along c. All the others leave it out.", "The hull is built from a list of measured and predicted phases of these elements, in the same method. Most of those were relaxed by a learned potential and then loosely by DFT, which in a few left the potential's cell as it was.", "The energies of the metals with a U, and of O₂, F₂ and Cl₂, each have a shift that is fitted to measured formation enthalpies.", "A label such as Na1 counts that element's sites, in the structure's order.", "The formation energy is relative to bcc Na, W's fitted energy, graphite and Cl₂'s fitted energy.", "The formation energy isn't corrected for spin–orbit coupling.", "The magnetic orders were compared without spin–orbit coupling, which is strong on W, and can change which is lowest.", "r²SCAN+U+rVV10 can choose the wrong magnetic order, or give one to a crystal that really has none.", "With a U, an order of the d orbitals can distort a crystal far more than it really does."], "caution": "Some of these results are doubtful; see the notes after them.", "values": {"formation_energy_eV_per_atom": -0.935, "energy_above_hull_meV_per_atom": 172, "band_gap_eV": 1.29, "gap_is_direct": false, "least_direct_gap_eV": 1.31, "density_g_per_cm3": 4.71, "volume_Å3_per_atom": 24.11, "magnetic_order": "ferrimagnetic", "kind_of_order_is_decided_in_this_method": true, "net_moment_μB_per_formula_unit": 3.0, "band_gap_with_spin_orbit_eV": 1.24, "dimensions_of_bonding": 3, "is_polar": true, "nearest_neighbours_Å": {"W–C": 2.21, "W–Cl": 2.38, "Na–Cl": 2.75}, "neighbours": {"Na1 and Na2": "6 Cl at 2.75 to 2.83 Å [NaCl₆ octahedron, angles 85 to 94°]", "W1, W2, W3, W4, W5, W6, W7, W8, W9, W10, W11 and W12": "1 C at 2.21 to 2.32 Å, 5 Cl at 2.38 to 2.46 Å and 3 W at 2.90 to 3.04 Å [WCCl₅ octahedron, angles 85 to 103°]", "C1 and C2": "6 W at 2.21 to 2.32 Å", "Cl1, Cl2, Cl8, Cl9, Cl10, Cl12, Cl25, Cl27, Cl28, Cl29, Cl35 and Cl36": "1 W at 2.38 to 2.40 Å and 1 Na at 2.75 to 2.83 Å", "Cl3, Cl4, Cl5, Cl6, Cl7, Cl11, Cl13, Cl14, Cl15, Cl16, Cl17, Cl18, Cl19, Cl20, Cl21, Cl22, Cl23, Cl24, Cl26, Cl30, Cl31, Cl32, Cl33 and Cl34": "2 W at 2.40 to 2.46 Å (73 to 78° apart)"}, "lowest_mixture_of_other_formulas": [{"formula": "WCl3", "space_group": "R-3", "share_of_atoms": 0.872, "formation_energy_eV_per_atom": -1.085}, {"formula": "NaCl", "space_group": "Fm-3m", "share_of_atoms": 0.077, "formation_energy_eV_per_atom": -2.091, "structure_is_from": "the Materials Project"}, {"formula": "C", "share_of_atoms": 0.038}, {"formula": "W", "share_of_atoms": 0.013}], "energy_above_that_mixture_meV_per_atom": 172}, "structure": {"cell": {"a": 9.098, "b": 9.11, "c": 17.438, "alpha": 89.58, "beta": 89.14, "gamma": 60.15}, "sites": [["Na", "1a", 0, 0, 0], ["Na", "1a", 0.0039, 0.9919, 0.5001], ["W", "1a", 0.1602, 0.2991, 0.8311], ["W", "1a", 0.1642, 0.2909, 0.6645], ["W", "1a", 0.2971, 0.5319, 0.6662], ["W", "1a", 0.2984, 0.5369, 0.833], ["W", "1a", 0.4591, 0.8336, 0.1638], ["W", "1a", 0.4617, 0.8353, 0.3305], ["W", "1a", 0.5377, 0.152, 0.6658], ["W", "1a", 0.5401, 0.1655, 0.8317], ["W", "1a", 0.6928, 0.4606, 0.1663], ["W", "1a", 0.7074, 0.4559, 0.3323], ["W", "1a", 0.8328, 0.7015, 0.1661], ["W", "1a", 0.8375, 0.6977, 0.3327], ["C", "1a", 0.3417, 0.3224, 0.7487], ["C", "1a", 0.6668, 0.6554, 0.2486], ["Cl", "1a", 0.039, 0.7377, 0.4034], ["Cl", "1a", 0.0385, 0.7387, 0.095], ["Cl", "1a", 0.071, 0.7347, 0.7491], ["Cl", "1a", 0.0729, 0.5124, 0.2473], ["Cl", "1a", 0.0944, 0.5268, 0.9207], ["Cl", "1a", 0.1029, 0.5208, 0.5762], ["Cl", "1a", 0.1885, 0.0667, 0.7503], ["Cl", "1a", 0.2198, 0.0408, 0.4013], ["Cl", "1a", 0.2208, 0.04, 0.0922], ["Cl", "1a", 0.2589, 0.7787, 0.904], ["Cl", "1a", 0.2585, 0.8075, 0.2495], ["Cl", "1a", 0.2627, 0.7723, 0.5948], ["Cl", "1a", 0.3712, 0.1026, 0.9188], ["Cl", "1a", 0.3762, 0.0885, 0.5773], ["Cl", "1a", 0.4103, 0.0709, 0.2467], ["Cl", "1a", 0.469, 0.6226, 0.0772], ["Cl", "1a", 0.4749, 0.6231, 0.4189], ["Cl", "1a", 0.4856, 0.5849, 0.7469], ["Cl", "1a", 0.5145, 0.4065, 0.2534], ["Cl", "1a", 0.5271, 0.3728, 0.9205], ["Cl", "1a", 0.5287, 0.3619, 0.5784], ["Cl", "1a", 0.5898, 0.9223, 0.7527], ["Cl", "1a", 0.6235, 0.8997, 0.4198], ["Cl", "1a", 0.6288, 0.8962, 0.0752], ["Cl", "1a", 0.7272, 0.221, 0.0964], ["Cl", "1a", 0.7404, 0.1844, 0.745], ["Cl", "1a", 0.7454, 0.2151, 0.4034], ["Cl", "1a", 0.7781, 0.9454, 0.5955], ["Cl", "1a", 0.7803, 0.9652, 0.9016], ["Cl", "1a", 0.8088, 0.9267, 0.2485], ["Cl", "1a", 0.8945, 0.4712, 0.0791], ["Cl", "1a", 0.901, 0.4681, 0.421], ["Cl", "1a", 0.9265, 0.2572, 0.2462], ["Cl", "1a", 0.9255, 0.4806, 0.748], ["Cl", "1a", 0.9531, 0.2639, 0.9028], ["Cl", "1a", 0.9596, 0.2557, 0.5934]], "relaxed_in": "r²SCAN+U+rVV10 (U = 3 eV on W)", "before_relaxation": {"source": "a calculated one from the Materials Project", "space_group": "P6_3/m", "cell": {"a": 9.272, "c": 18.06}, "sites": [["Na", "2b", 0, 0, 0], ["W", "12i", 0.1815, 0.4858, 0.1668], ["C", "2c", "1/3", "2/3", 0.25], ["Cl", "6h", 0.0876, 0.8026, 0.25], ["Cl", "6h", 0.4823, 0.0507, 0.25], ["Cl", "12i", 0.0299, 0.765, 0.6026], ["Cl", "12i", 0.1102, 0.6311, 0.077]]}}, "notes_on_the_results": {"notes": ["The crystal's relaxation began in space group P6_3/m with 52 atoms in the primitive cell, and didn't keep that symmetry.", "Through its 6 Cl, each Na shares corners with 6 W. Through its 1 C and 5 Cl, each W shares a face with 1 W, edges with 2 W, and corners with 1 Na and 2 W (W–C–W 130 to 138°).", "Another structure of this formula, one from the Materials Project in space group P2_1, is level with the crystal, and has nearly the same volume.", "The lowest calculated mixture of competing phases rests on the fitted energy of W, with which that metal's compounds are usually off by 0.1 eV for each of its atoms, and seldom by over 0.3. Alloys and other metal-rich compounds of W are left out in r²SCAN+U+rVV10, and one of them might lower the mixture.", "Occupations of the d shells' natural orbitals, out of 1 for each spin, with U = 3 eV on W: W5, majority 0.95, 0.88, 0.78, 0.38, 0.34 and minority 0.32, 0.30, 0.26, 0.19, 0.12; W8, majority 0.97, 0.81, 0.51, 0.41, 0.35 and minority 0.38, 0.36, 0.33, 0.19, 0.15; W2, majority 0.94, 0.88, 0.78, 0.38, 0.34 and minority 0.32, 0.30, 0.26, 0.20, 0.12; W12, majority 0.94, 0.88, 0.77, 0.38, 0.34 and minority 0.33, 0.30, 0.26, 0.19, 0.12. Other sites are left out.", "The electrons with a U may settle in several states, and this is the lowest that a search found in this cell. The orbitals with a U have less symmetry than the starting structure, and the atoms were free to follow.", "The band gap runs from the top of the valence bands at the zone-boundary point k = (0, 0, 0.5) in the minority spin to the bottom of the conduction bands at Γ in the other. At their nearest, the two edges' k-points lie 0.18 Å⁻¹ apart. The least direct gap within one spin lies at the zone-boundary point k = (0.5, 0.5, 0.5). Here k is in the reciprocal axes of the conventional cell.", "A U works against bonds between atoms of Mo or W, and favours moments in their place. In our tests the U stretched the Mo–Mo pairs of four halides 0.6 to 0.7 Å beyond their measured lengths, which r²SCAN alone missed by 0.2 to 0.3. It stretched two other crystals' by 0.2, and left several as they were. In this crystal, atoms of Mo or W have moments, and their polyhedra share edges or faces. Not all such neighbours really bond. But if these do, their moments, their couplings and the gap may be false, and a form with shorter bonds may be more stable.", "The gap in r²SCAN+U+rVV10 may be too narrow, but a U on Mo or W can also open a gap in a crystal that is really a metal."]}, "run_times": {"relaxation_and_ground_state": ["The learned potential PET-MAD, first guess at the structure, which DFT may not use (52 atoms): 15 s on 4 vCPUs (AMD EPYC).", "r²SCAN+U+rVV10 single point, 68 runs: from 14 s (52 atoms, 32 k-points, light settings) to 5.4 min (104 atoms, 16 k-points, spin-polarised) on 16 vCPUs, summing to 87 min.", "r²SCAN+U+rVV10 relaxation, 13 runs: from 1.9 min (52 atoms, 12 k-points, spin-polarised, 7 steps) to 13 min (104 atoms, 16 k-points, spin-polarised, 17 steps) on 16 vCPUs, summing to 95 min.", "r²SCAN+U+rVV10 single point, 32 runs (spin-polarised): from 74 s (52 atoms, 32 k-points, light settings) to 24 min (52 atoms, 12 k-points) on 16 vCPUs (AMD EPYC), summing to 2.5 h.", "r²SCAN+U+rVV10 single point, 7 runs (spin-polarised, light settings): from 3.4 min (104 atoms, 16 k-points) to 29 min (52 atoms, 32 k-points) on 32 vCPUs, summing to 2.2 h.", "r²SCAN+U+rVV10 single point, with its SCF unconverged, 4 runs (52 atoms, 32 k-points, spin-polarised, light settings): 17 to 21 min each on 16 vCPUs (AMD EPYC), summing to 76 min.", "r²SCAN+U+rVV10 single point, with its SCF unconverged (104 atoms, 16 k-points, spin-polarised, light settings): 11 min on 32 vCPUs (AMD EPYC).", "r²SCAN+U+rVV10 relaxation (104 atoms, 24 k-points, spin-polarised, 9 steps): 88 min on 32 vCPUs (AMD EPYC).", "r²SCAN+U+rVV10 search for the lowest filling of the orbitals, 2 runs (52 atoms, 4 k-points, spin-polarised, light settings): 62 s to 26 min each on 16 vCPUs (AMD EPYC).", "r²SCAN+U+rVV10 single point with band energies, 4 runs (52 atoms, spin-polarised): from 98 s (9 k-points, bands at 17 k-points) to 4.1 min (32 k-points, bands at 62 k-points) on 16 vCPUs (AMD EPYC), summing to 11 min.", "r²SCAN+U+rVV10+SOC single point with band energies (52 atoms, 9 k-points, bands at 17 k-points): 3.7 min on 16 vCPUs (AMD EPYC).", "Together these used 243 vCPU-hours."]}}